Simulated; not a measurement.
{"formula": "Sr3In2O5Br2", "space_group": "I4/mmm", "property": "orbital make-up of the electronic states", "method": {"name": "r²SCAN+rVV10, with Löwdin's projections of the states", "program": "our DFT code", "known_error": "In our tests on 61 crystals, our DFT code and VASP agreed within 0.05 eV on a centre and 1 point on a share nine times in ten, but another choice of orbitals often changes a share by 10 to 60% of itself, and typically moves a centre by 0.1 eV, or by 0.3 for an early metal's d and 0.7 for a metal's p."}, "notes": ["Our DFT code projects the states on free atoms' orbitals, made orthogonal by Löwdin's method, and our own script averages over energy, so counts and shares are approximate.", "A shell's centre is the mean energy of the middle 80% of its filled states, over all its element's atoms, and its marks are the means around their 10% and 90% points. Its count includes its share of the bonds, so a formally empty shell has one too.", "What a shell has below the lowest energy that is counted, as in the 2s bands of N, O and F, is left out, so its count can be short.", "Energies are from the valence-band top, and states are counted down to −12 eV, or −17 for In 5s. A shell may have gaps between its marks, so its centre is a mean and needn't be a level. Weight in a distant band can pull a mark far out, and the centre too.", "The shares of the highest filled and the lowest empty state are means over any states that are degenerate with them. Those within 0.3 eV can differ, since a flatter band nearby can outweigh that state.", "The empty d shell of Sr is projected on for the shares, and not for the counts.", "The d shell of Sr is wide enough to take in part of the neighbours' states, so its weight in the filled states can be too high.", "These states are calculated without spin–orbit coupling, which would split Br 4p and In 5p.", "The remaining notes are on the crystal's structure and ground state.", "The gap of an oxide of Zn, Cd, In or tetravalent Sn in r²SCAN+rVV10 is often half the real one."], "caution": "Some of these results are doubtful; see the notes after them.", "values": {"filled_shells": {"In 5s": {"electrons_per_atom": 0.5, "centre_eV": -5.41, "lower_mark_eV": -7.9, "upper_mark_eV": -3.5}, "In 5p": {"electrons_per_atom": 0.8, "centre_eV": -3.27, "lower_mark_eV": -4.7, "upper_mark_eV": -1.9}, "O 2p": {"electrons_per_atom": 5.1, "centre_eV": -1.93, "lower_mark_eV": -4.2, "upper_mark_eV": -0.9}, "Br 4p": {"electrons_per_atom": 5.6, "centre_eV": -2.46, "lower_mark_eV": -3.6, "upper_mark_eV": -1.3}}, "shares_within_0.3_eV_of_the_valence_band_top_percent": {"O 2p": 91, "In 5p": 1, "the rest": 8}, "shares_within_0.3_eV_of_the_conduction_band_bottom_percent": {"In 5s": 42, "Br 4p": 7, "O 2p": 5, "Sr 4d": 2, "In 5p": 1, "the rest": 43}, "shares_of_the_highest_filled_state_percent": {"O 2p": 92, "the rest": 8}, "shares_of_the_lowest_empty_state_percent": {"In 5s": 41, "Br 4p": 5, "O 2p": 2, "In 5p": 1, "the rest": 50}}, "structure": {"cell": {"a": 4.171, "c": 25.04}, "sites": [["Sr", "2a", 0, 0, 0], ["Sr", "4e", 0, 0, 0.1529], ["In", "4e", 0, 0, 0.4178], ["O", "2b", 0, 0, 0.5], ["O", "8g", 0, 0.5, 0.093], ["Br", "4e", 0, 0, 0.2952]], "relaxed_in": "r²SCAN+rVV10", "starting_structure": "a calculated one from the Alexandria database"}, "ground_state": {"method": "r²SCAN+rVV10", "program": "our DFT code", "energy_above_hull_meV_per_atom": 49, "magnetic_order": "none"}, "notes_on_the_results": {"notes": ["The rest of the states lies in shells that aren't named, such as most elements' outer s, or in no orbital, as between the atoms. At the conduction-band bottom it is so large that the named shells are a poor description. Most metals' empty p shells aren't projected on, so their neighbours' counts and shares take in part of that weight.", "The remaining notes are on the crystal's structure and ground state.", "The crystal's strongest bonds, judged by their lengths, formed layers before its relaxation, and now form a three-dimensional network."]}, "run_times": {"this_property": ["Our DFT code, r²SCAN+rVV10 single point with density of states, 2 runs (12 atoms, 6×6×6 k-mesh, 14×14×14 k-mesh for the density of states): 28 to 29 s each on 16 vCPUs.", "Of these, the runs added for the analysis of the shells (methods run: r²SCAN+rVV10) used 7.5 vCPU-minutes.", "Of these, the runs added for the analysis of the band edges (methods run: r²SCAN+rVV10) used 7.7 vCPU-minutes.", "A calculation may also rest on runs that weren't added for it."]}}